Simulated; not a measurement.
{"formula": "Zr2Rh3Cu", "space_group": "P-3m1", "property": "optical response and colour of a metal", "method": {"name": "r²SCAN", "program": "dft", "known_error": "In our tests on 21 metals, its reflectance near 633 nm missed the measured one by 4 percentage points in the median, but by 19 to 28 in copper, TiN and AuAl₂, and in an earlier test by 38 in VN."}, "notes": ["The spectrum is that of independent particles, without local fields or spin–orbit coupling. The free electrons' damping isn't calculated, but taken as 0.1 eV. The transitions between bands are smeared by 0.1 eV, and their lifetimes, which would smooth peaks and dips, are left out.", "A reflectance is a flat surface's at normal incidence, and the colour is that of its mirror reflection in daylight. They and ε are means over polarisations. The film is free-standing and has that mean ε, and the sunlight is AM1.5G. The sphere is far smaller than the wavelength, and a value for a range is a mean over photon energy.", "The lowest plasmon is taken as the first energy at which ε₁ rises through zero with an ε₂ under 2, or under 5 if that zero is sharp. The strongest peak of energy loss can lie far higher. Over 8 eV ε₁ often grazes zero, so the plasmon can be many eV wide, and another zero could have counted. Its energy hasn't been tested against measurement."], "structure": {"cell": {"a": 4.499, "c": 5.426}, "sites": [["Zr", "2d", "1/3", "2/3", 0.2007], ["Rh", "1a", 0, 0, 0], ["Rh", "2d", "1/3", "2/3", 0.6933], ["Cu", "1b", 0, 0, 0.5]], "relaxed_in": "r²SCAN", "starting_structure": "a guess, made by putting other elements into another crystal's structure, and relaxing or resizing it with learned potentials"}, "values": {"unscreened_plasma_energy_of_free_electrons_eV": 3.48, "polarisation_of_plasmon_and_onset": "none, as they are those of the mean ε", "lowest_plasmon_eV": 13.39, "interband_onset_eV": null, "reflectance_percent": {"450 nm": 48, "550 nm": 51, "633 nm": 51, "650 nm": 51}, "permittivity_at_633_nm": {"ε1": 5.9, "ε2": 23}, "interband_ε2": {"0.5 eV": 62, "0.75 eV": 41, "1 eV": 34, "1.25 eV": 28, "1.5 eV": 23, "2 eV": 22, "3 eV": 19, "5 eV": 13}, "colour_CIELAB": {"L*": 76, "a*": -1, "b*": 2, "C*": 2}, "sunlight_absorbed_by_an_opaque_piece_percent": 45, "daylight_through_a_10_nm_film_percent": 22, "width_of_hyperbolic_range_eV": 0.0, "absorption_of_a_small_sphere_in_water_um2_per_um3": {"400 to 700 nm": 11, "700 to 1350 nm": 5.2}, "mean_interband_ε2_from_800_to_2500_nm": 35}, "ground_state": {"method": "r²SCAN", "program": "dft", "energy_above_hull_meV_per_atom": 0, "magnetic_order": "none"}, "notes_on_the_results": {"notes": ["The free electrons' plasma energy is 3.48 eV (3.5 across c and 3.4 along c). The mean ε₁ first rises through zero at 0.94 eV, but with an ε₂ of 38 that is too damped to count as a plasmon. The lowest zero that is sharp, or has little loss, is the plasmon at 13.39 eV.", "The mean ε₂ of the transitions between bands is already over 1 at 0.3 eV, the lowest energy that is looked at, so no onset is given. A clear window, in which it stays under 1 just above the plasmon, is looked for only where the plasmon lies under 5 eV.", "At 633 nm, by axis, ε is 7.6 + 18i across c and 2.5 + 32i along c. Depending on the polarisation, it reflects 47% across c and 60% along c, a contrast of 13 points.", "The absorption of a small sphere of it in water has no strong, clear peak between 0.5 and 5 eV, but rises to 39 μm² per μm³ by 5 eV. The sphere's plasmon needs ε₁ near −3.5 and a small ε₂.", "From 2.03 eV to 2.72 eV, ε₁ is negative for one polarisation and positive for another, and that is the widest of several such stretches. But to count as hyperbolic it has to be larger in size than ε₂ in both, and no such range is 0.05 eV wide. Within that stretch it comes nearest at 2.16 eV, where ε is 8.4 + 17i across c and −1.4 + 26i along c."]}, "run_times": {"this_property": ["r²SCAN single point with independent-particle optics (6 atoms, 800 k-points, 55 empty bands): 42 min on 4 vCPUs (AMD EPYC)."]}}